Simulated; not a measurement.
{"material": "amorphous Si₈₈P₁₂ oxide", "nominal_atomic_percent": {"O": 67.32, "P": 3.92, "Si": 28.76}, "how_its_cells_were_made": "The learned potential PET-MAD-S 1.6 cooled 6 melts of about 101 atoms (starting temperature 4300 to 4400 K) at 95 to 98 K/ps, with its pressure corrected to DFT's, to 45% of their starting temperature, and then to 300 K in a few ps. VASP, in r²SCAN+rVV10 without spin, then relaxed each glass's atoms and volume at 0 K. Springs kept the hot anions from pairing. So fast a quench leaves more disorder than a real glass has, and the composition may really crystallise or unmix.", "cell": "Number 3 of 6. One cell's values scatter about the glass's.", "atoms_in_the_cell": {"O": 68, "P": 4, "Si": 29}, "structure": {"method": "A learned potential's quench, last relaxed in r²SCAN+rVV10 by our DFT code.", "cubic_cell_side_angstrom": 11.205, "positions_angstrom": {"O": [[0.71, 7.76, 11.02], [9.3, 4.73, 6.04], [8.05, 5.66, 10.89], [6.52, 9.75, 5.5], [8.27, 10.03, 1.41], [1.92, 0.16, 8.32], [7.32, 7.46, 1.51], [0.59, 4.1, 5.7], [5.58, 2.76, 3.2], [9.9, 7.99, 1.67], [5.25, 4.72, 8.07], [2.65, 9.55, 10.7], [11.16, 1.74, 9.59], [10.75, 1.98, 4.58], [1.17, 7.47, 2.32], [3.92, 2.67, 8.34], [2.35, 10.76, 5.84], [9.2, 3.33, 10.73], [8.83, 4.47, 1.91], [5.59, 6.39, 10.93], [2.98, 9.29, 2.79], [6.78, 3.61, 0.8], [3.81, 4.51, 0.63], [3.14, 6.93, 3.95], [4.02, 0.39, 9.98], [11.01, 3.12, 2.2], [6.15, 1.53, 8.86], [7.03, 6.92, 8.42], [3.68, 0.57, 3.25], [0.26, 8.89, 7.01], [4.71, 2.19, 0.86], [6.83, 5.66, 6.3], [7.62, 8.25, 10.4], [3.16, 7.08, 0.48], [9.32, 8.45, 8.47], [4.95, 6.25, 2.19], [7.37, 0.72, 6.72], [7.97, 8.71, 3.58], [2.23, 7.25, 6.6], [1.09, 0.96, 2.72], [9.58, 0.84, 2.56], [5.55, 9.86, 3.11], [3.02, 4.51, 6.86], [7.24, 3.67, 4.8], [1.16, 8.54, 4.6], [9.23, 0.77, 0.01], [10.56, 10.88, 8.26], [5.01, 3.07, 6.07], [5.11, 9.28, 10.2], [4.29, 10.65, 0.99], [2.16, 2.21, 4.78], [8.74, 1.59, 8.81], [4.87, 5.01, 4.43], [4.7, 7.17, 7.35], [7.54, 3.32, 7.37], [0.51, 1.82, 6.99], [5.68, 7.54, 4.36], [10.52, 5.26, 3.72], [2.41, 2.54, 11.07], [9.04, 9.92, 6.34], [2.66, 7.32, 9.18], [7.06, 9.61, 8.05], [4.23, 0.32, 7.38], [11.04, 5.62, 1.16], [2.88, 2.93, 2.36], [11.0, 6.63, 5.85], [3.29, 9.36, 7.78], [7.1, 1.17, 1.66]], "P": [[4.21, 3.8, 7.28], [2.87, 10.74, 7.21], [3.36, 3.02, 0.85], [4.1, 10.2, 10.72]], "Si": [[3.23, 7.73, 7.73], [4.12, 10.38, 2.59], [0.86, 7.81, 6.0], [10.4, 4.62, 2.26], [7.77, 4.35, 6.16], [7.1, 6.94, 11.2], [4.66, 6.45, 3.76], [8.41, 8.55, 2.02], [0.75, 2.51, 5.55], [2.13, 8.07, 3.42], [4.37, 6.04, 0.73], [2.28, 7.92, 10.63], [7.45, 1.81, 7.91], [10.67, 5.17, 5.32], [5.92, 6.15, 7.55], [6.1, 2.44, 1.69], [7.49, 10.31, 6.64], [8.53, 0.41, 1.41], [2.46, 1.62, 3.3], [10.87, 1.7, 2.98], [4.59, 1.22, 8.7], [7.74, 8.34, 8.81], [9.62, 1.88, 10.11], [0.05, 7.23, 1.21], [0.43, 0.88, 8.29], [8.22, 4.25, 0.44], [10.09, 9.52, 7.52], [5.63, 3.61, 4.59], [6.44, 8.94, 4.12]]}}, "density": {"method": "The volume that VASP's r²SCAN+rVV10 gave after the learned potential's quench.", "known_error": "It was 4% from the measured density (root mean square) in 45 oxide glasses and dense films.", "g_per_cm3": 2.39}, "thermal_conductivity": {"method": "Calculated by the harmonic theory of Allen and Feldman, in r²SCAN+rVV10 without spin, by our plane-wave PAW DFT code. That relaxed the cell's atoms again at its volume, to 0.003 eV/Å, and found its force constants by perturbation theory, at 500 eV and Γ. They were interpolated to 4×4×4 wavevectors, with the long-ranged forces of the Born charges. A mode's diffusivity sums its couplings to the others by the heat flux, and we gave that sum's delta function a Gaussian's standard deviation of 1.5 meV, which is four spacings of the lower half of the modes. The modes have Bose–Einstein statistics, and the structure is frozen at every temperature. Anharmonicity, the long free paths of sound waves, any electrons' heat and a film's interfaces are left out.", "known_error": "It usually reads low, and it failed its check on films. For about 55 bulk oxide glasses at room temperature, it gave a median 0.8 of the measured value, and 0.65 to 1.1 for eight in ten. About a quarter of those were measured as diffusivities, which we multiplied by our own heat capacities. For 19 oxide and nitride films the median was 0.8 too, but that range was 0.5 to 1.6, and it predicted the changes between one laboratory's films no better than assuming none. In–Zn and In–Ga–Zn oxides read 0.45 to 0.75, and no oxide of Hf or Zr could be checked. Other temperatures are nearly unchecked, and the cold values can be much lower still, as Si₃N₄'s was at 100 K.", "at_300_k_w_per_m_k": 1.01, "along_x_y_and_z_at_300_k_w_per_m_k": [1.05, 1.1, 0.867], "by_temperature_w_per_m_k": {"100 K": 0.503, "150 K": 0.695, "200 K": 0.831, "250 K": 0.93, "300 K": 1.01, "400 K": 1.11, "500 K": 1.17, "600 K": 1.22}}, "dielectric_response": {"method": "Perturbation theory in r²SCAN+rVV10 by our DFT code, on a shifted 2×2×2 mesh, with the ions' part from the harmonic modes at Γ. One soft mode can dominate that part in a cell.", "known_error": "These weren't themselves checked against measurements. In 356 oxide cells both constants were a median 2% above those of a method in VASP, whose static constant erred by about 25% against measured oxides. That one was 1.6 to 1.8 times too high for five of nine films with much La or Zr, and only 0.4 to 0.6 of the four highest measured constants, those of Nb₂O₅, SrTa₂O₆, LaLuO₃ and a bismuth borate.", "electronic_dielectric_constant": 2.24, "static_dielectric_constant": 4.16, "mean_born_charges_e": {"O": -1.61, "P": 3.39, "Si": 3.3}}, "run_times": ["r²SCAN+rVV10 relaxation, perturbation theory with a field and Allen–Feldman sums in our DFT code (101 atoms): 367 s on 16 vCPUs (AMD EPYC)."]}